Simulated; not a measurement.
{"formula": "Cs3Bi2", "space_group": "C2/c", "property": "magnetic moments under pressure", "method": {"name": "r²SCAN+rVV10, from cells of slightly less and more volume with the shape and atoms relaxed, at 0 K", "program": "dft", "known_error": "In our tests of r²SCAN on three strongly magnetic metals, the net moment's fall with pressure was within 12% of the measured one in two of them, but three times too small in YFe₂, and in 29 crystals whose d ln m/d ln V was 1 or more, another meta-GGA found no magnetic order in half, and typically differed by a factor of two in the rest."}, "notes": ["The values leave out spin–orbit coupling.", "The remaining notes are on the crystal's structure and ground state.", "r²SCAN+rVV10 can give a metal moments that are too large, or that the real one lacks, and can choose the wrong order."], "caution": "The crystal's structure or ground state is in some doubt; see the notes after the results.", "structure": {"cell": {"a": 10.02, "b": 10.197, "c": 10.182, "beta": 103.39}, "sites": [["Cs", "4e", 0, 0.1606, 0.25], ["Cs", "8f", 0.2155, 0.4503, 0.9889], ["Bi", "8f", 0.0963, 0.221, 0.6605]], "relaxed_in": "r²SCAN+rVV10", "starting_structure": "a measured one from the Crystallography Open Database"}, "values": {"log_moment_slope_with_log_volume": 0.03, "hydrostatic_bulk_modulus_GPa": 12.3}, "ground_state": {"method": "r²SCAN+rVV10", "program": "dft", "energy_above_hull_meV_per_atom": 22, "magnetic_order": "ferromagnetic", "kind_of_order_is_decided_in_this_method": false}, "notes_on_the_results": {"notes": ["With 2% less and more volume (steps of 0.02 in ln V), and the shape and atoms relaxed, in the same magnetic order, the pressure changes by +0.26 and −0.23 GPa, which is a bulk modulus of 12.3 GPa. Each 1% of volume changes a by 0.36%, b by 0.36% and c by 0.32%, and the angles too.", "The integral of the spin density's size, which is 0.21 μB per atom, changes by −0.07% when squeezed and by +0.06% when stretched, so d ln m/d ln V is 0.03. The net moment doesn't change.", "The remaining notes are on the crystal's structure and ground state.", "The magnetic order is undecided, since a rougher run with opposed spins, which are slight within the atomic spheres, ended near or below parallel spins and wasn't followed up.", "The moments vanish in a run with spin–orbit coupling, so the magnetic order that is given may exist only without it."]}, "run_times": {"this_property": ["r²SCAN+rVV10 relaxation in a fixed cell, 7 runs (10 atoms, 180 k-points, spin-polarised): from 28 s (1 step) to 74 s (4 steps) on 16 vCPUs (AMD EPYC), summing to 5.8 min."]}}